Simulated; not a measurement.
{"formula": "Ca2YbReO6", "space_group": "P2_1/c", "property": "band gap", "method": {"name": "HSE06, without phonons or spin–orbit coupling", "program": "dft", "known_error": "In our one test on a magnet of a 4d or 5d metal HSE06's gap was about 2 eV wider than the measured one, and in 44 magnetic insulators of 3d metals it missed by 0.7 eV on average."}, "notes": ["The least direct gap is taken within one spin.", "HSE06 with spin–orbit coupling isn't set up here for magnets.", "Spin–orbit coupling, which is left out, splits a partly filled f shell, and may change this gap markedly.", "An atomic sphere holds only a third to three quarters of a 4d or 5d ion's spin.", "Coordinates of k are in the reciprocal axes of the conventional cell.", "The remaining notes are on the crystal's structure and ground state.", "r²SCAN binds trivalent Yb too weakly, by about 0.6 eV for each Yb atom beyond its usual error, and divalent YbCl₂ by 0.4, in our tests against measurement. It also puts Yb's filled 4f levels too high, which narrows the gap of a compound of divalent Yb or closes it.", "The ground state's two gaps alone don't show whether spin–orbit coupling has inverted the bands.", "The magnetic orders were compared without spin–orbit coupling, which is strong on Re, and can change which is lowest.", "r²SCAN can give a metal moments that are too large, or that the real one lacks, and can choose the wrong order."], "caution": "Some of these results are doubtful; see the notes after them.", "values": {"band_gap_eV": 1.32, "gap_type": "indirect", "valence_top_at": "zone-boundary point k = (0.5, 0, −1)", "conduction_bottom_at": "Γ", "least_direct_gap_eV": 1.49, "least_direct_gap_at": "zone-boundary point k = (0.5, 0, −1)", "band_gap_with_spin_orbit_eV": null, "sizes_of_the_largest_moments_within_atomic_spheres_μB": {"Yb": 0.96, "Re": 0.93}}, "structure": {"cell": {"a": 5.537, "b": 5.77, "c": 9.713, "beta": 125.22}, "sites": [["Ca", "4e", 0.2319, 0.0565, 0.75], ["Yb", "2a", 0, 0, 0], ["Re", "2d", 0.5, 0, 0.5], ["O", "4e", 0.164, 0.1853, 0.4463], ["O", "4e", 0.2528, 0.715, 0.4359], ["O", "4e", 0.3784, 0.0406, 0.27]], "relaxed_in": "r²SCAN", "starting_structure": "a calculated one from the Open Quantum Materials Database"}, "ground_state": {"method": "r²SCAN", "program": "dft", "energy_above_hull_meV_per_atom": 11, "band_gap_eV": 0.0, "band_gap_with_spin_orbit_eV": 0.05, "magnetic_order": "ferrimagnetic"}, "notes_on_the_results": {"notes": ["Both edges belong to the majority spin.", "HSE06 can hold up moments and open a false gap in a compound of a 4d or 5d metal that is really a metal, as many ruthenates and molybdates are.", "The structure was relaxed as a metal's, since r²SCAN leaves it no gap.", "The remaining notes are on the crystal's structure and ground state.", "With an open 4f shell on Yb, the crystal may really have a gap: in our tests r²SCAN left none in NaYbS₂, to which HSE06 gave 2.2 eV."]}, "run_times": {"this_property": ["HSE06 single point with band energies, 2 runs (20 atoms, 60 k-points, spin-polarised): 35 min (bands at 9 k-points) and 74 min (bands at 11 k-points) on 16 vCPUs."]}}